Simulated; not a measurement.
{"formula": "Cu6GaO8", "space_group": "Fm-3m", "property": "magnetic ground state among collinear orders", "method": {"name": "r²SCAN", "program": "dft", "known_error": "On oxides and halides that come out as metals without a U in our tests, it told rightly whether a magnet has a net moment or is an antiferromagnet in 25 of 44, and gave moments to 32 of 38 that have no magnetic order. Its competing phases and elements may have used one too. Put on one zero, their energies agreed within 0.13 meV per atom in nine of ten, but about one magnetic run in fifty ended in another state."}, "notes": ["The moments are spins alone, and a site's is that within a sphere whose radius is about 0.4 of its atom's shortest bond.", "Without a U, r²SCAN can turn an insulating oxide or halide with moments into a metal.", "r²SCAN can give a metal moments that are too large, or that the real one lacks, and can choose the wrong order."], "caution": "Some of these results are doubtful; see the notes after them.", "values": {"magnetic_order": "ferrimagnetic", "kind_of_order_is_decided_in_this_method": false, "net_moment_μB_per_formula_unit": 1.0, "magnetisation_T": 0.064, "site_moments_μB": {"Cu": {"from": -0.46, "to": 0.57}, "O": [0.21, 0.0, -0.04]}, "spin_polarisation_at_fermi_level_percent": -85, "whole_band_gap_of_the_insulating_spin_eV": 0.32, "list_of_orders": [{"order": "the ground state's order (spins opposed in half of the Cu–Cu pairs at 3.19 Å and all at 4.51 Å)", "energy_meV_per_magnetic_atom": -49}, {"order": "spins opposed in half of the Cu–Cu pairs at 3.19 Å and 2/3 at 4.51 Å", "energy_meV_per_magnetic_atom": -44}, {"order": "spins opposed in 1/3 of the Cu–Cu pairs at 3.19 Å and 4/9 at 4.51 Å", "energy_meV_per_magnetic_atom": -42}, {"order": "spins opposed in 2/3 of the Cu–Cu pairs at 3.19 Å and none at 4.51 Å", "energy_meV_per_magnetic_atom": -38}, {"order": "parallel spins", "energy_meV_per_magnetic_atom": 0}]}, "structure": {"cell": {"a": 9.011}, "sites": [["Cu", "24d", 0, 0.25, 0.25], ["Ga", "4a", 0, 0, 0], ["O", "32f", 0.1386, 0.1386, 0.1386]], "relaxed_in": "r²SCAN", "starting_structure": "a calculated one, made by putting other elements into a structure from the Materials Project or the Crystallography Open Database and relaxing it with the learned potential PET-OMat"}, "ground_state": {"method": "r²SCAN", "program": "dft", "energy_above_hull_meV_per_atom": 68}, "notes_on_the_results": {"notes": ["By their coarse meshes of k-points, the list's energies can be several meV off.", "The polarisation is averaged over about 0.1 eV, and is negative since it favours the minority spin.", "The magnetic order is undecided, since most of the net moment is that of Cu spins, alone or in chains or layers, on which the other spins' couplings largely cancel, and no order was obtained that differs only in that these alternate. The values are for the one that ends lowest. Spins are opposed in half of the Cu–Cu pairs at 3.19 Å and in all at 4.51 Å.", "This is the lowest state found from 11 collinear starts. The list's distances and energies, per magnetic atom, are from rougher runs with fewer k-points, on the structure relaxed from parallel spins. With the two compared states relaxed and with the full k-points, this state lies 58 meV per magnetic atom below parallel spins. The list leaves out further states, from −36 up. The atoms that count as magnetic here are 5/6 of the Cu.", "In its magnetic order, a distortion strains the crystal by up to 2.1% and shifts atoms by up to 0.08 Å, which is averaged out in the structure that is given. Before that averaging, 1/6 of Cu has 4 O at 1.92 Å, 2/3 has 4 O (2 at 1.89 and 2 at 1.91 Å) and 1/6 has 4 O at 1.84 Å.", "It is a half-metal, with its gap in the majority spin. The polarisation's average reaches an edge of that gap, so the polarisation isn't a half-metal's 100% in the other spin, and the crystal may only be near one."]}}